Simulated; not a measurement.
{"formula": "CaScPt", "space_group": "P4/nmm", "property": "optical response and colour of a metal", "method": {"name": "r²SCAN", "program": "dft", "known_error": "In our tests on 21 metals, its reflectance near 633 nm missed the measured one by 4 percentage points in the median, but by 19 to 28 in copper, TiN and AuAl₂, and in an earlier test by 38 in VN."}, "notes": ["The spectrum is that of independent particles, without local fields or spin–orbit coupling. The free electrons' damping isn't calculated, but taken as 0.1 eV. The transitions between bands are smeared by 0.1 eV, and their lifetimes, which would smooth peaks and dips, are left out.", "A reflectance is a flat surface's at normal incidence, and the colour is that of its mirror reflection in daylight. They and ε are means over polarisations. The film is free-standing and has that mean ε, and the sunlight is AM1.5G. The sphere is far smaller than the wavelength, and a value for a range is a mean over photon energy.", "The lowest plasmon is taken as the first energy at which ε₁ rises through zero with an ε₂ under 2, or under 5 if that zero is sharp. The strongest peak of energy loss can lie far higher. Over 8 eV ε₁ often grazes zero, so the plasmon can be many eV wide, and another zero could have counted. Its energy hasn't been tested against measurement."], "caution": "The crystal's structure or ground state is in some doubt; see the notes after the results.", "structure": {"origin_choice": 2, "cell": {"a": 4.458, "c": 7.43}, "sites": [["Ca", "2c", 0.25, 0.25, 0.3669], ["Sc", "2a", 0.75, 0.25, 0], ["Pt", "2c", 0.25, 0.25, 0.7937]], "relaxed_in": "r²SCAN", "starting_structure": "a calculated one from the Alexandria database"}, "values": {"unscreened_plasma_energy_of_free_electrons_eV": 3.07, "least_unscreened_plasma_energy_over_polarisations_eV": 2.57, "polarisation_of_plasmon_and_onset": "across c", "lowest_plasmon_eV": 10.97, "interband_onset_eV": null, "reflectance_percent": {"450 nm": 31, "550 nm": 55, "633 nm": 59, "650 nm": 58}, "permittivity_at_633_nm": {"ε1": -6.1, "ε2": 15}, "interband_ε2": {"0.5 eV": 42, "0.75 eV": 28, "1 eV": 17, "1.25 eV": 17, "1.5 eV": 23, "2 eV": 14, "3 eV": 5.1, "5 eV": 9.8}, "plasmonic_quality_−ε1/ε2_at_633_nm": 0.41, "colour_CIELAB": {"L*": 78, "a*": 0, "b*": 24, "C*": 24}, "sunlight_absorbed_by_an_opaque_piece_percent": 48, "daylight_through_a_10_nm_film_percent": 44, "width_of_hyperbolic_range_eV": 0.0, "absorption_of_a_small_sphere_in_water_um2_per_um3": {"400 to 700 nm": 30, "700 to 1350 nm": 6.8}, "mean_interband_ε2_from_800_to_2500_nm": 23}, "ground_state": {"method": "r²SCAN", "program": "dft", "energy_above_hull_meV_per_atom": 15, "magnetic_order": "none"}, "notes_on_the_results": {"notes": ["The free electrons' plasma energy is 3.07 eV (3.3 across c and 2.6 along c). The plasmon is given for light polarised across c, where the crystal conducts best. That polarisation's ε₁ first rises through zero at 1.24 eV, but with an ε₂ of 17 that is too damped to count as a plasmon. The lowest zero that is sharp, or has little loss, is the plasmon at 10.97 eV. By axis, the lowest plasmons are: none under 8 eV (a zero at 1.24 eV is too damped) across c and 3.03 eV (a zero at 0.47 eV is too damped) along c.", "Up to 8 eV, the mean ε₂ of the transitions between bands has local peaks of 23 at 1.5 eV and 9.8 at 5.0 eV. For light polarised across c, the ε₂ of the transitions between bands is already over 1 at 0.3 eV, the lowest energy that is looked at, so no onset is given. A clear window, in which it stays under 1 just above the plasmon, is looked for only where the plasmon lies under 5 eV.", "Between 0.5 and 5 eV, a small sphere of it in water absorbs with its most prominent peak at 2.42 eV, where its cross-section for each volume is 44 μm² per μm³ and ε is −2.7 + 5.1i for the polarisation that absorbs most. The sphere's plasmon needs ε₁ near −3.5 and a small ε₂.", "From 0.84 eV to 1.24 eV, ε₁ is negative for one polarisation and positive for another, and that is the widest of several such stretches. But to count as hyperbolic it has to be larger in size than ε₂ in both, and no such range is 0.05 eV wide. Within that stretch it comes nearest at 1.02 eV, where ε is −9.2 + 19i across c and 6.9 + 13i along c.", "The remaining notes are on the crystal's structure and ground state.", "The crystal lies 15 meV per atom above another structure of this formula, one built by analogy with a form of CaMgPd, in space group Pnma."]}, "run_times": {"this_property": ["r²SCAN single point with independent-particle optics (6 atoms, 384 k-points, 192-point k-mesh for the optics, 112 bands, k·p interpolation between the k-points): 49 s on 4 vCPUs (AMD EPYC)."]}}